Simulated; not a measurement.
{"formula": "La3BiAs", "space_group": "Pnma", "property": "electric field gradients and quadrupole couplings", "method": {"name": "r²SCAN+rVV10", "program": "dft", "known_error": "In our tests on 74 crystals, none a known magnet or with a U, 83 quadrupole couplings lay typically 10% from the measured ones, but small ones can be far off, and in four salts with nearly degenerate d orbitals Fe's Mössbauer splittings were mostly 1.6 to 3 times too large."}, "notes": ["The gradients are for atoms at rest. Vzz is the tensor's principal value of largest size. A coupling is the size of eQVzz/h, for the isotope's tabulated quadrupole moment Q (Stone, IAEA, INDC(NDS)-0833, 2021, and for Bi arXiv:2503.19488). A site's number counts its element's sites in the structure's order. The gradients are calculated with harder PAW data than usual, which can change the gradients at elements other than Bi by about a tenth.", "Spin–orbit coupling is left out, which can move the gradients at and beside Bi. In our tests it moved some heavy elements' by next to nothing, and Bi's in Bi₂Se₃ by over half.", "At La1, La2, La3 and As, a coarser mesh of k-points may change the gradient by up to a quarter, or by 0.04 × 10²¹ V/m² where it is small.", "The gradients are those of the magnetic state, whose order, uneven filling of the orbitals or slight distortion can give a site a gradient or an asymmetry that the structure's symmetry forbids. Where it makes a site's atoms differ, the largest is given. An NQR line leaves out the hyperfine field of that order, which would split it.", "The remaining notes are on the crystal's structure and ground state.", "r²SCAN+rVV10 can give a metal moments that are too large, or that the real one lacks, and can choose the wrong order."], "caution": "The crystal's structure or ground state is in some doubt; see the notes after the results.", "structure": {"cell": {"a": 8.924, "b": 4.503, "c": 16.065}, "sites": [["La", "4c", 0.0255, 0.25, 0.1094], ["La", "4c", 0.1492, 0.25, 0.5204], ["La", "4c", 0.3105, 0.25, 0.7803], ["Bi", "4c", 0.4135, 0.25, 0.1785], ["As", "4c", 0.18, 0.25, 0.9453]], "relaxed_in": "r²SCAN+rVV10", "starting_structure": "a calculated one from the Alexandria database"}, "values": {"sites": {"La1": {"Vzz_1e21_V_per_m2": -2.94, "asymmetry": 0.38, "isotope": "139La", "quadrupole_coupling_size_MHz": 14.7, "highest_NQR_line_MHz": 3.1}, "La2": {"Vzz_1e21_V_per_m2": 15.4, "asymmetry": 0.14, "isotope": "139La", "quadrupole_coupling_size_MHz": 76.5, "highest_NQR_line_MHz": 16.4}, "La3": {"Vzz_1e21_V_per_m2": 1.87, "asymmetry": 0.68, "isotope": "139La", "quadrupole_coupling_size_MHz": 9.33, "highest_NQR_line_MHz": 1.9}, "Bi": {"Vzz_1e21_V_per_m2": -14.0, "asymmetry": 0.42, "Vzz_axis": "along b", "isotope": "209Bi", "quadrupole_coupling_size_MHz": 143, "highest_NQR_line_MHz": 23.5}, "As": {"Vzz_1e21_V_per_m2": 4.71, "asymmetry": 0.34, "isotope": "75As", "quadrupole_coupling_size_MHz": 35.4, "highest_NQR_line_MHz": 18.1}}}, "ground_state": {"method": "r²SCAN+rVV10", "program": "dft", "energy_above_hull_meV_per_atom": 44, "magnetic_order": "ferromagnetic", "kind_of_order_is_decided_in_this_method": false}, "notes_on_the_results": {"notes": ["By Löwdin's projections, Bi's p orbital along the axis of Vzz holds 1.29 electrons, and the two across it 1.26 each on average. These counts move charge from anions to cations, so they compare only between sites with like neighbours, and to about 0.03 electron. In our tests an imbalance of under 0.2 electron followed the gradient poorly.", "The remaining notes are on the crystal's structure and ground state.", "The magnetic order is undecided, since a rougher run with opposed spins, which are slight within the atomic spheres, ended near or below parallel spins and wasn't followed up."]}, "run_times": {"this_property": ["r²SCAN+rVV10 single point with electric field gradients, 2 runs (20 atoms, spin-polarised, 800 eV cutoff): 9.2 min (128 k-points) and 17 min (300 k-points) on 16 vCPUs (Intel Xeon).", "r²SCAN+rVV10 single point (20 atoms, 128 k-points, spin-polarised): 2.8 min on 16 vCPUs (Intel Xeon).", "Together these used 7.7 vCPU-hours."]}}